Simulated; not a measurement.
{"step": "Mo(NH2)(PF3)2* → Mo(PF3)2* + NH2*", "face": "β-Mo₂N(001)", "about": "Part of a network of reactions for the thermal atomic layer deposition of Mo2N on itself. The slab was cut from the crystal at rev-vdW-DF2's lattice (a = 4.244, c = 7.987 Å), and is 10.3 Å thick, with its lowest 67% of atoms held and Mo and N outermost. In rev-vdW-DF2 it had the lowest surface energy of 12 endings with the film's own formula, of 8 low-index faces that aren't polar, each in its smallest cell. In rev-vdW-DF2's tests of this slab with Cl, CO and an adatom, a finer k-mesh than the energies' moved an energy of adsorption by up to 0.03 eV (1.3%), a wider cell (where the site was the same) by 0.01 eV (0.4%), and more held layers by 0.01 eV (0.6%), where the percentages are of those energies' mean size. In rev-vdW-DF2 3.5% of the bulk crystal's phonon modes are imaginary, down to 125i cm⁻¹, so it may distort, though this slab didn't. By that functional's static energies this ending would take up more N wherever the film is stable, so a lone fragment here binds to a face that would probably be partly covered. Vibrations are taken on a rigid slab, so by the reduced mass the stretch of a bond to one of its N, other than H's, can be a quarter or more too low. The film is taken to be this form of the crystal, though it may grow in another, or be amorphous.", "method": "Plane-wave PAW DFT in our DFT code. rev-vdW-DF2 made the structures and vibrations, from starts that learned potentials proposed, and r²SCAN+rVV10, optB88-vdW and RPBE are single points on those structures. optB88-vdW is close kin to rev-vdW-DF2, so their agreement shows little, and RPBE has no dispersion, so it binds large fragments too weakly. A star marks what is adsorbed. Each fragment is alone in its cell on a clean face, where a film that grows is crowded and rough. Energies are electronic, with no zero-point energy unless they say so. The slab is Mo108N54, with its lowest 108 atoms held, in a cell of 1.62 nm² by 27.5 Å, with a dipole correction. Its k-mesh is 2×2 shifted for structures and 2×2 shifted for energies, which are extrapolated from a Gaussian smearing of 0.2 eV. Each energy had a search for lower electronic states. rev-vdW-DF2's also tested for a magnet, and the other methods have spin only where it found one. Wavenumbers are with the slab held still, so by the reduced mass the stretch of a bond to one of its atoms is too low, by up to about half where that atom is much the lighter. Reactants and products are each at their lowest found, and apart, from runs that aren't among those timed here. Atoms count as bonded within 1.22 times the sum of their covalent radii plus 0.1 Å, and hollows of different stacking aren't told apart.", "search": "The learned potential PET-MAD began 18 scans and 40 guesses with the bonds half made, and refined the lowest, which it also tried at 24 other places. Another learned potential climbed from 32 copies of the lowest tops. DFT tried 3 of the lowest paths, and a lower one may exist. Moves between sites and conformers are taken to be faster than the step. One calculator jumped between all these structures, which is the likely cause of any warning on its trajectory's energy.", "known_errors": ["Against 15 barriers of small molecules on Ru, Rh, Ir and NiAl, derived from measurements (three are those of functionals that match molecular beams, one of them RPBE), the mean absolute error was 0.41 eV (46% of the mean size) in rev-vdW-DF2, 0.50 (55%) in r²SCAN+rVV10, 0.35 (39%) in optB88-vdW and 0.16 (18%) in RPBE. On average rev-vdW-DF2 put the 7 from the gas 0.56 eV (77%) too low, the 5 splittings on the surface 0.29 eV (31%) too low and the 3 recombinations 0.28 eV (22%) too high. In rev-vdW-DF2, 29 differences between them of over 0.2 eV (0.87 on average) were 58% off, and 86% had the right sign. So rev-vdW-DF2 missed our pass mark (0.2 eV and 25%, with differences under 50% off and 85% right in sign). RPBE met it. Trends between faces are barely tested. No measured case had a halogen, a precursor or a large ligand, or was on Mo or a silicide.", "In all 26 whole reactions that were checked against tabulated enthalpies (of metal halides, carbonyls and RuO₄), all four methods put the way from the gaseous precursor to the film too far uphill, by a mean 1.6 to 1.9 eV a molecule (47% to 57% of the mean size). Their spread doesn't show this error, and how it's shared among the steps is unknown.", "A random 162 steps were searched again on PET-MAD alone, about three times as hard and from another seed. In rev-vdW-DF2 its top was over 0.1 eV lower (about 14% of a typical barrier) in 24, and that much higher in 11. Only 10 of the lower ones were converged saddles that lead to the products, and those were at most 0.5 eV lower.", "As a test of the program alone, VASP made r²SCAN+rVV10 single points on the same structures for 1099 steps of smaller fragments without spin. Its barriers differed from our DFT code's by a mean 0.004 eV (0.6% of their mean size), and by at most 0.03."], "outcome": "The top is a saddle that was converged on DFT's forces, with a negative curvature along its mode. DFT relaxations from its two sides gave the structures before and after it. Those could stop at 0.05 eV/Å, so either may be a shelf and no true minimum.", "top_above_the_reactants_eV": {"rev-vdW-DF2": 0.83, "r²SCAN+rVV10": 0.92, "optB88-vdW": 0.81, "RPBE": 0.76, "range": "0.16 eV, 19% of their mean size (0.11 eV without RPBE)"}, "reaction_energy_eV": {"rev-vdW-DF2": 0.21, "r²SCAN+rVV10": 0.24, "optB88-vdW": 0.24, "RPBE": 0.4, "range": "0.19 eV, 70% of their mean size (0.03 eV without RPBE)", "signs": "agree"}, "rates": {"about": "By transition-state theory, at kT/h over the highest in free energy of the top and the two sides, with no tunnelling, diffusion or count of equivalent paths. Where two fragments meet, a constant is per site, and is to be multiplied by both coverages. The adsorbate's atoms vibrate harmonically on a rigid slab, with imaginary modes and those under 50 cm⁻¹ raised to that, which understates the entropy of what is loosely bound.", "°C": [200, 300, 400], "forward": {"rev-vdW-DF2_zero_point_change_to_the_top_eV": -0.07, "rev-vdW-DF2_prefactor_over_the_top_at_300_°C_per_s": "2.3e+13", "log10_rate_constant_per_s": {"rev-vdW-DF2": [5.2, 6.7, 7.8], "r²SCAN+rVV10": [4.2, 5.9, 7.1], "optB88-vdW": [5.5, 6.9, 7.9], "RPBE": [5.9, 7.3, 8.3], "range": [1.7, 1.4, 1.2], "range_without_RPBE": [1.3, 1.0, 0.8]}}, "backward": {"rev-vdW-DF2_zero_point_change_to_the_top_eV": -0.04, "rev-vdW-DF2_prefactor_over_the_top_at_300_°C_per_s": "2.0e+13", "log10_rate_constant_per_s": {"rev-vdW-DF2": [7.0, 8.2, 9.0], "r²SCAN+rVV10": [6.4, 7.6, 8.5], "optB88-vdW": [7.6, 8.6, 9.4], "RPBE": [9.7, 10.4, 10.9], "range": [3.3, 2.8, 2.4], "range_without_RPBE": [1.2, 1.0, 0.9]}}}, "in_rev-vdW-DF2": {"apart": {"Mo(NH2)(PF3)2*": "Mo to 3 Mo and 1 N; F to 1 Mo (×3); N to 1 Mo", "Mo(PF3)2*": "Mo to 3 Mo and 1 N; F to 1 Mo (×4)", "NH2*": "N to 2 Mo"}, "along_the_path": {"before": {"eV_against_the_top_on_the_structures_mesh": -0.83, "parting_Mo1–N10_Å": 2.18, "bonded": "Mo to 3 Mo and 1 N; F to 1 Mo (×3); N to 1 Mo"}, "top": {"eV_against_the_top_on_the_structures_mesh": 0.0, "parting_Mo1–N10_Å": 3.02, "bonded": "Mo to 3 Mo and 1 N; F to 1 Mo (×3); N to 1 Mo"}, "after": {"eV_against_the_top_on_the_structures_mesh": -0.59, "parting_Mo1–N10_Å": 3.89, "bonded": "Mo to 3 Mo and 1 N; F to 1 Mo (×4); N to 2 Mo"}}, "at_the_top": {"bonds_to_the_slab_Å": {"Mo1–N(s)": [2.11], "Mo1–Mo(s)": [2.32, 3.05, 3.05], "F4–Mo(s)": [2.46], "F5–Mo(s)": [2.32], "F6–Mo(s)": [2.32], "N10–Mo(s)": [2.07]}, "own_bonds_Å": {"Mo1–P3": 2.27, "F2–P3": 1.6, "P3–F4": 1.68, "P3–F5": 1.7, "Mo1–P7": 2.31, "F6–P7": 1.69, "P7–F8": 1.61, "P7–F9": 1.59}, "bader_charge_e": -1.0, "bader_charges_e": {"Mo1": 0.49, "F2": -0.79, "P3": 1.79, "F4": -0.81, "F5": -0.8, "F6": -0.8, "P7": 1.98, "F8": -0.81, "F9": -0.79, "N10": -1.18}, "work_function_eV": {"clean": 4.16, "with_it": 4.44}, "d_band_centre_of_the_bonded_atoms_when_clean_eV": -0.33, "largest_move_of_a_slab_atom_Å": 0.25, "wavenumbers_cm-1": "204i 20 65 74 82 98 105 125 133 166 177 180 196 207 247 272 290 324 334 354 364 373 443 481 487 501 506 527 564 615 739 761 798 1488 3375 3471", "structure_Å": "Mo1 0.00 0.00 1.67; F2 -2.16 -1.44 3.94; P3 -1.81 -1.16 2.41; F4 -3.43 -0.97 2.03; F5 -1.95 -2.80 2.02; F6 1.92 -2.92 2.03; P7 1.46 -1.45 2.72; F8 2.99 -1.05 3.01; F9 1.20 -2.16 4.12; N10 2.35 1.90 1.74; H11 1.75 2.59 2.19; H12 3.09 1.60 2.39; Mo(s) 0.04 -1.21 -0.31; N(s) 0.00 1.27 -0.02; Mo(s) -2.13 1.11 -0.21; Mo(s) 2.17 1.11 -0.17; Mo(s) -4.19 -1.08 -0.31; Mo(s) -2.13 -3.21 -0.26; Mo(s) 2.20 -3.19 -0.26"}}, "notes": ["Whatever has over nine atoms other than H is in a wider cell than the rest. Each energy is taken against its own cell's clean slab."], "run_times": ["a search for a fragment's poses with the learned potential PET-MAD (174 atoms): 2,831 s on 16 vCPUs (Intel Xeon).", "a search for a step's saddles with the learned potential PET-MAD (174 atoms): 1,274 s on 16 vCPUs (AMD EPYC).", "rev-vdW-DF2 search for a saddle and its ends in our DFT code, with the learned potential PET-MAD choosing the steps, 2 runs (174 atoms): 1,972 to 2,724 s each on 16 vCPUs (AMD EPYC, Intel Xeon).", "rev-vdW-DF2 relaxation of a slab in our DFT code (162 atoms): 446 s on 16 vCPUs (Intel Xeon).", "rev-vdW-DF2 single point on a slab in our DFT code, with a search for lower electronic states, 3 runs (162 to 174 atoms): 73 to 807 s each on 16 vCPUs (AMD EPYC, Intel Xeon).", "r²SCAN+rVV10 single point on a slab in our DFT code, with a search for lower electronic states, 2 runs (162 to 174 atoms): 229 to 440 s each on 16 vCPUs (AMD EPYC).", "optB88-vdW single point on a slab in our DFT code, with a search for lower electronic states, 2 runs (162 to 174 atoms): 88 to 198 s each on 16 vCPUs (Intel Xeon).", "RPBE single point on a slab in our DFT code, with a search for lower electronic states, 2 runs (162 to 174 atoms): 68 to 95 s each on 16 vCPUs (AMD EPYC).", "searches for saddles and their ends with a learned potential, and not DFT (174 atoms): 31 s on one shared H100.", "rev-vdW-DF2 force constants of an adsorbate by finite differences in our DFT code, 2 runs (174 atoms): 4,986 to 5,711 s each on 16 vCPUs (Intel Xeon)."]}